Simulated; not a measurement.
{"formula": "Ce2TiReN6", "space_group": "P2_1/c", "property": "relaxed structure and formation energy", "method": {"name": "r²SCAN", "program": "dft", "known_error": "On compounds other than oxides and halides in our tests, it missed measured formation enthalpies by 0.06 eV per atom and volumes by 1.6% on average. Its competing phases and elements may have used any of our builds. Put on one zero, their energies agreed within 0.13 meV per atom in nine of ten, but about one magnetic run in fifty ended in another state."}, "notes": ["A learned potential took the relaxation's first steps, and DFT finished it. No distortion of lower symmetry was looked for, except any that an order of spins or orbitals brings, so the crystal may be unstable against one.", "The values with spin–orbit coupling rest on a further run, with no atom moved. All the others leave it out.", "The hull is built from a list of measured and predicted phases of these elements, in the same method. Most of those were relaxed by a learned potential and then loosely by DFT, which in a few left the potential's cell as it was.", "In our tests the cohesive energies of 22 transition metals missed by 0.4 eV per atom on average, and a compound carries its elements' errors in proportion.", "The states at the Fermi level are averaged over about 0.1 eV.", "A label such as N1 counts that element's sites, in the structure's order.", "Our list of phases has no other structure of this formula, so none was compared.", "r²SCAN leaves the 4f electron of trivalent Ce at the Fermi level, which can make an insulator a metal. A partly filled 4f shell has several states in r²SCAN, and a calculation can end in one that is up to 0.1 eV per atom above the lowest."], "structure": {"cell": {"a": 5.47, "b": 5.571, "c": 9.499, "beta": 125.05}, "sites": [["Ce", "4e", 0.2543, 0.0489, 0.7491], ["Ti", "2a", 0, 0, 0], ["Re", "2d", 0.5, 0, 0.5], ["N", "4e", 0.1712, 0.0196, 0.2529], ["N", "4e", 0.2449, 0.6959, 0.0418], ["N", "4e", 0.3481, 0.2036, 0.0438]], "relaxed_in": "r²SCAN", "before_relaxation": {"source": "a calculated one from the Alexandria database", "space_group": "P2_1/c", "cell": {"a": 5.487, "b": 5.621, "c": 9.542, "beta": 125.04}, "sites": [["Ce", "4e", 0.2549, 0.0536, 0.7489], ["Ti", "2a", 0, 0, 0], ["Re", "2d", 0.5, 0, 0.5], ["N", "4e", 0.1689, 0.0212, 0.2521], ["N", "4e", 0.2428, 0.6947, 0.0427], ["N", "4e", 0.3506, 0.2019, 0.0447]]}}, "values": {"formation_energy_eV_per_atom": -1.243, "energy_above_hull_meV_per_atom": 55, "cohesive_energy_eV_per_atom": 6.13, "band_gap_eV": 0.0, "states_at_fermi_level_per_eV_per_atom": 0.36, "unenhanced_sommerfeld_coefficient_mJ_per_K2_per_mol_of_atoms": 0.86, "density_g_per_cm3": 8.39, "volume_Å3_per_atom": 11.85, "magnetic_order": "none", "formation_energy_with_spin_orbit_eV_per_atom": -1.24, "band_gap_with_spin_orbit_eV": 0.0, "states_at_fermi_level_with_spin_orbit_per_eV_per_atom": 0.38, "dimensions_of_bonding": 3, "is_polar": false, "nearest_neighbours_Å": {"Re–N": 1.98, "Ti–N": 2.02, "Ce–N": 2.35}, "neighbours": {"Ce": "8 N at 2.35 to 2.69 Å, 4 Ti at 3.17 to 3.62 Å, 4 Re at 3.18 to 3.63 Å and 6 Ce (2 at 3.86, 1 at 3.91 and 3 at 3.94 Å) [2 more N at 3.18 to 3.20 Å]", "Ti": "6 N (2 at 2.02, 2 at 2.04 and 2 at 2.05 Å) and 8 Ce at 3.17 to 3.62 Å [TiN₆ octahedron]", "Re": "6 N (4 at 1.98 and 2 at 2.00 Å) and 8 Ce at 3.18 to 3.63 Å [ReN₆ octahedron]", "N1": "1 Re at 1.98 Å, 1 Ti at 2.02 Å (Re–N–Ti 153°) and 2 Ce at 2.35 and 2.45 Å", "N2": "1 Re at 1.98 Å, 1 Ti at 2.05 Å (Re–N–Ti 151°) and 3 Ce (1 at 2.37, 1 at 2.66 and 1 at 2.69 Å)", "N3": "1 Re at 2.00 Å, 1 Ti at 2.04 Å (Re–N–Ti 150°) and 3 Ce (1 at 2.38, 1 at 2.67 and 1 at 2.68 Å)"}, "shortest_distances_of_other_pairs_Å": {"Ti–Re": 3.89}, "lowest_mixture_of_other_formulas": [{"formula": "Ce3ReN6", "space_group": "Cmc2_1", "share_of_atoms": 0.5, "formation_energy_eV_per_atom": -1.327, "structure_is_from": "Alexandria"}, {"formula": "CeReN3", "space_group": "Pnma", "share_of_atoms": 0.25, "formation_energy_eV_per_atom": -0.945, "structure_is_by_analogy": true}, {"formula": "Ti8N9", "space_group": "P-1", "share_of_atoms": 0.212, "formation_energy_eV_per_atom": -1.872, "structure_is_from": "our own calculations"}, {"formula": "N2", "space_group": "Pa-3", "share_of_atoms": 0.037, "formation_energy_eV_per_atom": -0.016, "structure_is_from": "the Materials Project"}], "energy_above_that_mixture_meV_per_atom": 55}, "notes_on_the_results": {"notes": ["Through its 8 N, Ce shares faces with 1 Ti and 1 Re, edges with 4 Ce, 2 Ti and 2 Re, and corners with 6 Ce, 1 Ti and 1 Re. Through its 6 N, Ti shares faces with 2 Ce, edges with 4 Ce, and corners with 2 Ce and 6 Re. Through its 6 N, Re shares faces with 2 Ce, edges with 4 Ce, and corners with 2 Ce and 6 Ti.", "The formation energy is relative to fcc Ce, ω-Ti (lower in r²SCAN than its usual form), hcp Re and N₂ molecules.", "No lower state came from starting with parallel or opposed spins."]}, "run_times": {"relaxation_and_ground_state": ["The learned potential PET-MAD, first guess at the structure, which DFT may not use (20 atoms): 19 s on 4 vCPUs (AMD EPYC).", "r²SCAN single point (20 atoms, 36 k-points, spin-polarised): 33 s on 4 vCPUs (Intel Xeon).", "r²SCAN single point, 13 runs: from 4 s (20 atoms, 160 k-points, light settings) to 80 s (40 atoms, 80 k-points, spin-polarised, light settings) on 16 vCPUs, summing to 5.9 min.", "r²SCAN relaxation (20 atoms, 168 k-points, 6 steps): 20 s on 16 vCPUs (Intel Xeon).", "r²SCAN single point with band energies (20 atoms, 200 k-points, bands at 272 k-points): 29 s on 16 vCPUs (Intel Xeon).", "r²SCAN single point with density of states (20 atoms, 72 k-points, 576-point k-mesh for the density of states): 19 s on 16 vCPUs (Intel Xeon).", "r²SCAN+SOC single point with density of states (20 atoms, 72 k-points, 576-point k-mesh for the density of states): 87 s on 16 vCPUs (Intel Xeon).", "Together these used 2.3 vCPU-hours."]}}